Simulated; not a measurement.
{"formula": "HoAsO4", "space_group": "I4_1/amd", "property": "electronic permittivity and Born charges", "method": {"name": "HSE06 perturbation theory, with the ions held, on the structure from r²SCAN", "program": "our DFT code", "known_error": "In our tests of HSE06 on 19 crystals without moments, the electronic permittivity was typically 2% from the measured one, and at worst 35% too low, but no tested crystal had 4f in the core."}, "notes": ["The indices and the reflectance, at normal incidence, hold well below the gap and above the vibrations, and the polarisability is by Clausius and Mossotti's relation. A single permittivity is a mean over directions, and the single index and the reflectance follow from the mean electronic permittivity. The principal indices are listed lowest first, and the birefringence is their spread.", "Tensors have x along a and y in the plane of a and b, and a Born tensor is that of the atom at its site's listed position, with a row for each direction of the field.", "The structure's stability wasn't tested in HSE06.", "The remaining notes are on the crystal's structure and ground state.", "Ho is calculated as trivalent, with its 4f electrons held in the core, so their moment and levels are left out. Its PAW file is pslibrary's, regenerated with an added f projector that was set by agreement with VASP.", "The gap in r²SCAN is usually too narrow, but the 4f levels that are left out, above all Pr's and Tb's, can really lie inside a wide gap, and make the real one narrower still."], "caution": "The crystal's structure or ground state is in some doubt; see the notes after the results.", "structure": {"origin_choice": 2, "cell": {"a": 7.027, "c": 6.264}, "sites": [["Ho", "4a", 0, 0.75, 0.125], ["As", "4b", 0, 0.25, 0.375], ["O", "16h", 0, 0.068, 0.1995]], "relaxed_in": "r²SCAN", "starting_structure": "a calculated one from the Materials Project"}, "values": {"electronic_permittivity": 3.22, "refractive_index": 1.79, "principal_refractive_indices": [1.757, 1.757, 1.868], "birefringence": 0.111, "reflectance_below_the_gap": 0.081, "electronic_polarisability_Å3_per_formula_unit": 7.85, "electronic_permittivity_tensor": [[3.09, 0, 0], [0, 3.09, 0], [0, 0, 3.49]], "born_charges_e": [{"site": "Ho", "mean": 4.02, "tensor": [[3.94, 0, 0], [0, 3.94, 0], [0, 0, 4.18]]}, {"site": "As", "mean": 3.6, "tensor": [[3.34, 0, 0], [0, 3.34, 0], [0, 0, 4.14]]}, {"site": "O", "mean": -1.91, "tensor": [[-1.08, 0, 0], [0, -2.55, -0.48], [0, -0.4, -2.08]]}]}, "ground_state": {"method": "r²SCAN", "program": "our DFT code", "energy_above_hull_meV_per_atom": 0, "magnetic_order_without_4f_moments": "none"}, "notes_on_the_results": {"notes": ["The remaining notes are on the crystal's structure and ground state.", "Only estimates put some other structures of this formula higher, so one may still be lower. They rest partly on a stored DFT result in our DFT code's r²SCAN+rVV10, shifted by a fit to the scale of our DFT code's r²SCAN, and partly on a structure that a learned potential relaxed, and DFT didn't."]}, "run_times": {"this_property": ["Our DFT code, HSE06 single point (12 atoms, 3×3×3 k-mesh): 28 s on 16 vCPUs (Intel Xeon).", "Our DFT code, HSE06 DFPT permittivity and Born charges with their ground state (12 atoms, 3×3×3 k-mesh): 2.4 min on 16 vCPUs (Intel Xeon).", "Together these used 46 vCPU-minutes."]}}